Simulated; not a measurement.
{"formula": "CaF2", "space_group": "Fm-3m", "property": "a dopant's or impurity's charge states, levels and formation energy", "of": {"defect": "interstitial Al"}, "series": ["Guests between the atoms in CaF2 (Fm-3m)", "Al between the atoms in different crystals"], "results": {"r²SCAN": {"method": {"name": "r²SCAN supercell at one k-point, searched from several starting structures in PBEsol, corrected for its size, and set against HSE06's band edges", "program": "VASP 6.6.1 for the supercells and the alignment of the band edges, and our DFT code for the host's permittivities, gap in HSE06 and competing phases, with our own scripts for the search, the relaxations and the size correction", "known_error": "As it's run here, against 10 measured levels of interstitials (all in Si or Ge), this method was 0.08 eV off on average, or 7% of the gap (18% at worst), where guessing mid-gap is 27% off. Any that it didn't find in the gap (2) count as at its edge. That passed our mark. The tests of the method as it's run here weren't blind: the calculation, and our rules for which values count, were refined after results on those cases had been seen, though nothing was fitted to them. Formation energies were checked only for 8 interstitial 3d metals in Si, and were 0.43 eV (16%) from measured ones on average, and mostly too low.", "formation_energies": "They are VASP's, and aren't shifted to our DFT code's, since no repeat in that code gave one. Only one of the host's elements is set by our DFT code's formation energy of the host. VASP's PAW files here are lighter, and on 247 binary compounds such files' formation energies differed from our DFT code's by 2% on average, but by up to 0.6 eV an ion in oxides."}, "values": {"stable_charges": null, "transition_levels": null, "formation_energy_with_fermi_level_at_valence_band_top_eV": null, "formation_energy_with_fermi_level_in_mid_gap_eV": null}}, "HSE06": {"method": {"name": "HSE06 supercell at one k-point, with the atoms relaxed from where r²SCAN left them after a search in PBEsol, and also from where the other hybrid did, and corrected for its size", "program": "Our DFT code, after the semilocal runs in VASP 6.6.1, with our own scripts for the search, the relaxations and the size correction", "known_error": "As it's run here, against 9 measured levels of interstitials (all in Si or Ge), this method was 0.13 eV off on average, or 12% of the gap (28% at worst), where guessing mid-gap is 26% off. Any that it didn't find in the gap (2) count as at its edge. That missed our pass mark, since it lacked over a fifth of the levels. It gave no value for 1 more. The tests of the method as it's run here weren't blind: the calculation, and our rules for which values count, were refined after results on those cases had been seen, though nothing was fitted to them."}, "values": {"stable_charges": null, "transition_levels": null}}, "DD-RSH-CAM": {"method": {"name": "DD-RSH-CAM supercell at one k-point, with the atoms relaxed from where r²SCAN left them after a search in PBEsol, and also from where the other hybrid did, and corrected for its size", "program": "Our DFT code, after the semilocal runs in VASP 6.6.1, with our own scripts for the search, the relaxations and the size correction", "known_error": "As it's run here, against 9 measured levels of interstitials (all in Si or Ge), this method was 0.23 eV off on average, or 20% of the gap (54% at worst), and mostly too high, where guessing mid-gap is 26% off. Any that it didn't find in the gap (2) count as at its edge. That missed our pass mark, since it lacked over a fifth of the levels. It gave no value for 1 more. The tests of the method as it's run here weren't blind: the calculation, and our rules for which values count, were refined after results on those cases had been seen, though nothing was fitted to them."}, "values": {"stable_charges": null, "transition_levels": null}}}, "agreement": "No functional gave this defect settled charges or levels, so there are none to compare.", "explaining_quantities": {"about": "These are for the first supercell, and the charges that came out stable, except those whose energy is only an estimate. Each functional relaxes from the last one's structure, and stops once it's predicted to gain under 8 meV more (16 in r²SCAN, after its first step), so distances may be a few hundredths of an Å off its own minimum, or still the last one's. One k-point can split bonds that should be equal, by as much as 6% for a soft centre in a narrow gap, and so a splitting of that size doesn't show a real distortion. A guest's move off its site may be false too. Orbitals are Kohn–Sham ones at the supercell's one k-point, which misses the band edges, and count from that functional's own valence-band top with no correction for the cell's charge, so they aren't transition levels. The nearest atoms needn't all be bonded.", "host_band_edges_on_r²SCAN's_structure_with_the_mean_potentials_aligned": {"r²SCAN": {"valence_band_top_eV": 0.0, "conduction_band_bottom_eV": 8.04}, "HSE06": {"valence_band_top_eV": -1.04, "conduction_band_bottom_eV": 8.41}}, "r²SCAN": {"moments_and_shares": "within VASP's atomic spheres", "by_charge": {"+3": {"is_settled": false, "nearest_atoms_Å": {"F": [1.79, 1.79, 1.8, 1.8, 1.81, 1.81]}, "largest_move_of_a_host_atom_Å": 1.1, "the_cell's_moment_μB": 0, "highest_filled_orbital": {"eV": -0.24, "percent_on_the_guest": 0}, "lowest_empty_orbital": {"eV": 8.07, "percent_on_the_guest": 3}}, "+1": {"is_settled": false, "nearest_atoms_Å": {"F": [1.93, 1.93, 1.94, 1.95]}, "largest_move_of_a_host_atom_Å": 0.61, "the_cell's_moment_μB": 0, "highest_filled_orbital": {"eV": 4.85, "percent_on_the_guest": 44}, "lowest_empty_orbital": {"eV": 8.26, "percent_on_the_guest": 5}}, "0": {"is_settled": false, "nearest_atoms_Å": {"F": [1.87, 1.88, 2.3], "Ca": [2.66]}, "largest_move_of_a_host_atom_Å": 1.77, "the_cell's_moment_μB": 1, "moment_on_the_guest_μB": 0.14, "highest_filled_orbital": {"eV": 5.73, "percent_on_the_guest": 36}, "lowest_empty_orbital": {"eV": 7.17, "percent_on_the_guest": 26}}, "-1": {"is_settled": false, "nearest_atoms_Å": {"F": [1.97, 2.02, 2.32], "Ca": [2.76]}, "largest_move_of_a_host_atom_Å": 1.98, "the_cell's_moment_μB": 0, "highest_filled_orbital": {"eV": 5.91, "percent_on_the_guest": 31}, "lowest_empty_orbital": {"eV": 8.04, "percent_on_the_guest": 10}}, "-4": {"is_settled": false, "nearest_atoms_Å": {"Ca": [2.55, 3.04, 3.04, 3.04, 3.04]}, "largest_move_of_a_host_atom_Å": 2.01, "the_cell's_moment_μB": 1, "moment_on_the_guest_μB": 0.1, "highest_filled_orbital": {"eV": 5.83, "percent_on_the_guest": 31}, "lowest_empty_orbital": {"eV": 6.68, "percent_on_the_guest": 28}}, "-5": {"is_settled": false, "nearest_atoms_Å": {"Ca": [2.6, 2.97, 2.97, 2.97, 2.98]}, "largest_move_of_a_host_atom_Å": 2.04, "the_cell's_moment_μB": 0, "highest_filled_orbital": {"eV": 6.1, "percent_on_the_guest": 29}, "lowest_empty_orbital": {"eV": 8.41, "percent_on_the_guest": 0}}}}, "HSE06": {"moments_and_shares": "Hirshfeld's and Voronoi's, in our DFT code", "by_charge": {"+3": {"is_settled": false, "nearest_atoms_Å": {"F": [1.79, 1.79, 1.8, 1.8, 1.81, 1.81]}, "largest_move_of_a_host_atom_Å": 1.1, "the_cell's_moment_μB": 0, "highest_filled_orbital": {"eV": -0.25, "percent_on_the_guest": 0}, "lowest_empty_orbital": {"eV": 9.52, "percent_on_the_guest": 2}}, "+1": {"is_settled": false, "nearest_atoms_Å": {"F": [1.94, 1.94, 1.94, 1.95]}, "largest_move_of_a_host_atom_Å": 0.62, "the_cell's_moment_μB": 0, "highest_filled_orbital": {"eV": 5.42, "percent_on_the_guest": 49}, "lowest_empty_orbital": {"eV": 9.86, "percent_on_the_guest": 4}}, "-1": {"is_settled": false, "nearest_atoms_Å": {"F": [1.99, 2.03, 2.34], "Ca": [2.76]}, "largest_move_of_a_host_atom_Å": 1.94, "the_cell's_moment_μB": 0, "highest_filled_orbital": {"eV": 6.75, "percent_on_the_guest": 38}, "lowest_empty_orbital": {"eV": 9.47, "percent_on_the_guest": 16}}, "-4": {"is_settled": false, "nearest_atoms_Å": {"Ca": [2.55, 3.04, 3.04, 3.04, 3.05]}, "largest_move_of_a_host_atom_Å": 2.02, "the_cell's_moment_μB": 1, "moment_on_the_guest_μB": 0.38, "highest_filled_orbital": {"eV": 6.74, "percent_on_the_guest": 41}, "lowest_empty_orbital": {"eV": 8.01, "percent_on_the_guest": 36}}}}, "DD-RSH-CAM": {"moments_and_shares": "Hirshfeld's and Voronoi's, in our DFT code", "by_charge": {"+3": {"is_settled": false, "nearest_atoms_Å": {"F": [1.76, 1.76, 1.77, 1.78, 1.78, 1.78]}, "largest_move_of_a_host_atom_Å": 1.12, "the_cell's_moment_μB": 0, "highest_filled_orbital": {"eV": -0.2, "percent_on_the_guest": 0}, "lowest_empty_orbital": {"eV": 13.47, "percent_on_the_guest": 1}}, "+1": {"is_settled": false, "nearest_atoms_Å": {"F": [1.89, 1.89, 1.9, 1.9]}, "largest_move_of_a_host_atom_Å": 0.65, "the_cell's_moment_μB": 0, "highest_filled_orbital": {"eV": 7.16, "percent_on_the_guest": 52}, "lowest_empty_orbital": {"eV": 13.85, "percent_on_the_guest": 2}}, "0": {"is_settled": false, "nearest_atoms_Å": {"F": [1.82, 1.84, 2.37], "Ca": [2.66]}, "largest_move_of_a_host_atom_Å": 1.71, "the_cell's_moment_μB": 1, "moment_on_the_guest_μB": 0.4, "highest_filled_orbital": {"eV": 8.26, "percent_on_the_guest": 45}, "lowest_empty_orbital": {"eV": 12.45, "percent_on_the_guest": 33}}, "-1": {"is_settled": false, "nearest_atoms_Å": {"F": [1.9, 1.94, 2.58], "Ca": [2.8]}, "largest_move_of_a_host_atom_Å": 1.92, "the_cell's_moment_μB": 0, "highest_filled_orbital": {"eV": 8.65, "percent_on_the_guest": 40}, "lowest_empty_orbital": {"eV": 13.41, "percent_on_the_guest": 13}}, "-4": {"is_settled": false, "nearest_atoms_Å": {"Ca": [2.56, 3.06, 3.06, 3.07, 3.07]}, "largest_move_of_a_host_atom_Å": 2.06, "the_cell's_moment_μB": 1, "moment_on_the_guest_μB": 0.39, "highest_filled_orbital": {"eV": 8.66, "percent_on_the_guest": 43}, "lowest_empty_orbital": {"eV": 11.9, "percent_on_the_guest": 36}}, "-5": {"is_settled": false, "nearest_atoms_Å": {"Ca": [2.64, 3.0, 3.0, 3.01, 3.01]}, "largest_move_of_a_host_atom_Å": 2.08, "the_cell's_moment_μB": 0, "highest_filled_orbital": {"eV": 9.05, "percent_on_the_guest": 40}, "lowest_empty_orbital": {"eV": 13.95, "percent_on_the_guest": 7}}}}}, "structure": {"host": {"relaxed_in": "r²SCAN", "relaxed_by": "our DFT code", "cell": {"a": 5.438}, "sites": [["Ca", "4a", 0, 0, 0], ["F", "8c", 0.25, 0.25, 0.25]], "starting_structure": "a measured one from the Crystallography Open Database"}, "defect_in_r²SCAN": {"supercell_vectors_Å": [[-2.719, 5.438, 8.157], [8.157, 5.438, 2.719], [-8.157, 5.438, -2.719]], "the_16_nearest_atoms_from_the_guest_by_charge_Å": {"+3, not settled": [["F", 1.27, -0.25, -1.24], ["F", -1.27, -0.24, 1.24], ["F", -0.97, -1.12, -1.02], ["F", 0.97, -1.12, 1.02], ["F", -0.89, 1.3, -0.9], ["F", 0.89, 1.3, 0.9], ["Ca", 0.0, -2.9, 0.0], ["F", 1.44, 2.3, -1.43], ["F", -1.43, 2.3, 1.43], ["Ca", 0.14, 0.92, -2.94], ["Ca", -0.14, 0.92, 2.94], ["Ca", 2.94, 0.99, -0.14], ["Ca", -2.94, 0.99, 0.14], ["Ca", 0.0, 3.52, 0.0], ["F", -1.5, -3.35, 1.45], ["F", 1.5, -3.36, -1.45]], "+1, not settled": [["F", 1.23, 0.92, -1.17], ["F", -1.23, 0.91, 1.18], ["F", -1.19, 0.89, -1.25], ["F", 1.2, 0.88, 1.26], ["Ca", 0.0, 2.71, 0.0], ["F", 1.51, -1.98, -1.51], ["F", -1.51, -1.98, 1.52], ["F", -1.51, -1.99, -1.51], ["F", 1.51, -1.99, 1.51], ["Ca", 0.0, -0.78, -2.84], ["Ca", -2.84, -0.79, 0.0], ["Ca", 2.84, -0.78, 0.01], ["Ca", 0.01, -0.78, 2.85], ["Ca", 0.0, -3.19, 0.0], ["F", -1.39, 3.62, -1.41], ["F", 1.4, 3.62, 1.42]], "0, not settled": [["F", 1.22, 0.77, -1.2], ["F", -1.21, 0.24, -1.42], ["F", 1.75, 0.82, 1.25], ["Ca", 0.45, 2.61, 0.23], ["Ca", -2.66, -0.95, 0.31], ["F", -1.09, -2.33, -1.38], ["Ca", 0.21, -1.02, -2.82], ["Ca", 0.07, -0.91, 2.87], ["F", 1.73, -2.09, -1.35], ["F", -1.17, -2.48, 1.43], ["F", 1.66, -2.13, 1.56], ["Ca", 3.04, -0.89, 0.19], ["F", -2.14, -0.49, 2.51], ["Ca", 0.27, -3.5, 0.08], ["F", -1.05, 3.26, -1.26], ["F", -1.11, 3.3, 1.56]], "-1, not settled": [["F", 0.79, 1.25, -1.31], ["F", -1.47, 0.26, -1.36], ["F", 1.76, 1.1, 1.03], ["Ca", 0.19, 2.74, 0.28], ["Ca", 0.14, -0.76, -2.72], ["Ca", -2.78, -0.73, 0.39], ["F", -1.51, -2.27, -1.02], ["F", 1.51, -1.86, 1.77], ["Ca", 2.88, -0.76, 0.18], ["F", -1.29, -2.18, 1.67], ["Ca", -0.15, -0.71, 3.05], ["F", 2.33, -0.99, -2.07], ["Ca", 0.01, -3.3, 0.29], ["F", -2.45, -0.36, 2.82], ["F", -1.31, 3.4, -1.2], ["Ca", -2.59, 1.98, -2.47]], "-4, not settled": [["Ca", 0.0, 2.55, 0.0], ["Ca", -0.01, -0.85, -2.92], ["Ca", 2.92, -0.85, 0.0], ["Ca", 0.0, -0.85, 2.92], ["Ca", -2.92, -0.85, 0.01], ["F", 2.23, -1.06, -2.22], ["F", -2.23, -1.05, -2.24], ["F", 2.23, -1.05, 2.25], ["F", -2.24, -1.05, 2.23], ["F", -0.03, -2.93, -2.11], ["F", 2.11, -2.94, -0.01], ["F", -2.12, -2.94, 0.02], ["F", 0.02, -2.94, 2.12], ["Ca", 0.0, -3.69, 0.0], ["F", 1.32, 3.34, 1.52], ["F", -1.52, 3.34, 1.33]], "-5, not settled": [["Ca", 0.0, 2.6, 0.0], ["Ca", 2.86, -0.8, 0.0], ["Ca", -0.01, -0.8, -2.86], ["Ca", 0.0, -0.8, 2.86], ["Ca", -2.87, -0.8, 0.01], ["F", 2.26, -1.02, -2.25], ["F", 2.25, -1.01, 2.27], ["F", -2.27, -1.02, 2.25], ["F", -2.26, -1.0, -2.27], ["Ca", 0.0, -3.5, 0.0], ["F", -0.04, -2.94, -2.19], ["F", 2.18, -2.94, -0.01], ["F", -2.19, -2.93, 0.01], ["F", 0.02, -2.94, 2.19], ["F", -1.33, 3.44, -1.51], ["F", 1.33, 3.44, 1.51]]}}}, "notes": {"on all the methods": ["Charges from +3 to −5 were calculated, in a supercell of 60 atoms whose images lie 10.2 Å apart. There, at one mean-value k-point, away from Γ, VASP relaxed 18 defect structures with PBEsol, and then, with r²SCAN, the best at each charge that the defect held. A relaxation stops, often at its first step in the second functional, once it is predicted to gain under 4 meV more in the first or 8 meV in the second (16 after its first step), and that gain is counted. One that runs out of steps may have up to 50 meV left. The size correction (after Kumagai and Oba) uses a static permittivity of 7.2.", "Only its likeliest places were calculated, so a lower one may have been missed.", "A guest that takes a host atom's site, and leaves that atom between the others, can count as this defect too, but the search often misses such forms. The values aren't compared with those of the two as separate defects, which may cost less.", "Only the nearest neighbours are listed, so longer bonds may be left out.", "Every value leaves out spin–orbit coupling, which in r²SCAN hardly changes the host's gap.", "The host was relaxed with its symmetry kept. On a coarser k-mesh that both codes took, VASP's gap with the supercell's PAW files differs from our DFT code's in HSE06 by −0.006 eV (−0.1%), and in DD-RSH-CAM by −0.030 eV (−0.2%).", "DD-RSH-CAM's share of exact exchange comes from the electronic permittivity in r²SCAN, and wasn't made self-consistent. Fitted to the screening in the random-phase approximation on r²SCAN's bands, its inverse range is 1.51 Å⁻¹.", "The search can miss a lower structure. In the quickest 59 settled defects of a random sample, twelve further random starting structures at each charge that they held lowered the least energy at some Fermi level by over 0.1 eV in 8, in r²SCAN's first supercell, and by up to 1.3 eV (26% of that gap). This record's search had no such random structures.", "To scale any error here, 0.1 eV is 1.1% of this crystal's gap in HSE06. The tests and other runs of ours that the methods' notes cite mostly used earlier builds of the programs."], "on r²SCAN": ["The band edges are HSE06's, by our DFT code, 9.4 eV apart, with the top placed by VASP. Aligned by the mean electrostatic potential, HSE06's valence-band top lies 1.04 eV below r²SCAN's, and its conduction-band bottom 0.37 eV above r²SCAN's, whose gap is 8.04 eV with the supercell's settings. Unless it is said below, a deep level stays put while those edges move, so its depth changes by that edge's shift.", "The defect's levels aren't settled, since at a charge of −2 a rearrangement reached the far half of the cell. Started from the same rearrangement, the perfect supercell gains nothing that matters in PBEsol, so the rearrangement is the defect's own, and reaches too far for this cell.", "The study goes on without counting those runs of the defect, so none of the numbers below is settled. As the Fermi level rises through the gap, the defect's charge goes from +3 to +1, then 0, then −1, then −4, then −5. (+3/+1) lies 6.37 eV above the valence-band top and 3.07 eV below the conduction-band bottom. It takes more than one electron at once (negative U), and there the charge +2 lies 0.56 eV higher. (+1/0) lies 8.03 eV above the valence-band top and 1.42 eV below the conduction-band bottom. (0/−1) lies 8.07 eV above the valence-band top and 1.38 eV below the conduction-band bottom. (−1/−4) lies 8.14 eV above the valence-band top and 1.30 eV below the conduction-band bottom. It takes more than one electron at once (negative U), and there the charge −2 lies 0.18 eV higher and −3 lies 1.03 eV higher. (−4/−5) lies 9.43 eV above the valence-band top and 0.01 eV below the conduction-band bottom.", "At a charge of +3, it has 6 F at 1.79 to 1.81 Å, and 2 F atoms have moved 1.1 Å towards it. At a charge of +1, it has 4 F at 1.94 Å. At a charge of 0, with one unpaired electron and 58% of the atoms' spin on one Al and one Ca, it has 2 F at 1.88 Å, and one F atom has moved 1.8 Å away from it. At a charge of −1, it has 3 F at 1.97 to 2.32 Å, and 2 F atoms have moved 1.7 to 2.0 Å off their sites. At a charge of −4, with one unpaired electron and 64% of the atoms' spin on one Al and one Ca, it has 5 Ca at 2.55 to 3.04 Å, and 8 F atoms have moved 1.7 to 2.0 Å off their sites.", "Formation energy, not settled: 0.52 eV with the Fermi level in mid-gap (−13.64 eV at the valence-band top and 1.83 eV at the conduction-band bottom), under the conditions of growth that favour the defect most, with a chemical potential, counted from the element at 0 K, of 0.00 eV for Al, in equilibrium with elemental Al. Where the energy is below zero, the defect would form until it had moved the Fermi level.", "At a charge of 0 the defect can capture a hole from the valence-band top, which frees 8.03 eV. Its luminescence isn't settled, since its levels aren't, so these numbers are only for information. The atoms then rearrange, by 10.8 amu^½ Å in mass-weighted distance, and give 2.57 eV to phonons, so the emission peaks at 5.45 eV. Of that relaxation, 0.69 eV is the correction for the cell's size, mostly for the ions' polarisation beyond it. The motion and its forces are only those within the cell. An atom moves by 1.5 Å or more, even to the nearest copy of the final structure. By the forces that set off that motion, the phonons' mean energy is 29 meV, and so the Huang–Rhys factor is 88. That makes the band 0.65 eV wide at half its height in the cold, and 0.90 eV at 300 K. The two states' parabolas cross 2.9 eV up, which is the classical barrier to capture without light. Any error in HSE06's gap passes into these energies.", "At a charge of −2 and −5 at least one starting structure didn't settle, or moved atoms too far out for this cell, and is left out. That near the conduction-band bottom, and at so high a charge, (−4/−5) may not lie in the gap at all, given the error of the correction for the cell's size. At a charge of −5 the correction for the cell's size is 4.9 eV. It takes the charge as a point, and hasn't been tested here at so high a charge, so what rests on that state is less sure than usual.", "These further numbers aren't settled. Another state at a charge of −2 isn't counted, since a rearrangement reached the far half of the cell. If it is counted, then by r²SCAN's own states, at +3, +2, +1, 0, −1, −2, −3, −4 and −5, (−1/−2) lies 1.35 eV below the conduction-band bottom, and (−2/−4) lies 1.28 eV below the conduction-band bottom.", "The chemical potentials rest on energies at 0 K in r²SCAN, by our DFT code, of the elements, the host and any competing phases, each relaxed within its symmetry and searched for lower magnetic states in small cells. Those phases were picked from lists of known and predicted crystals by earlier calculations and learned potentials' estimates, so one may have been missed. Unmeasured cells that seem to be only the host with a little of the guest weren't counted."], "on HSE06": ["The defect's levels aren't settled, since at a charge of −2 a rearrangement reached the far half of the cell. Started from the same rearrangement, the perfect supercell gains nothing that matters in PBEsol, so the rearrangement is the defect's own, and reaches too far for this cell. The study goes on without counting those runs of the defect, so none of the numbers below is settled.", "Our DFT code then relaxed the perfect cell and eleven of the defect's structures in HSE06, on the same lattice. The perfect cell's atoms hardly moved. The valence-band top is the perfect cell's highest level, moved by HSE06's step from its k-point to the true top, and the gap of 9.4 eV is HSE06's by our DFT code.", "At each structure's end our DFT code searched for a lower electronic state, with the net spin free. The atoms were held in that search, so it can miss a state that is lower only once they have moved. For the states that count it found none more than 0.03 eV lower.", "At a charge of −1 the defect was also relaxed from the structure and spin that it has in DD-RSH-CAM, which gave no clearly lower state that it holds tightly.", "As the Fermi level rises through the gap, the defect's charge goes from +3 to +1, then −1, then −4. (+3/+1) lies 6.50 eV above the valence-band top and 2.94 eV below the conduction-band bottom. It takes more than one electron at once (negative U), and there the charge +2 lies 0.72 eV higher. (+1/−1) lies 8.12 eV above the valence-band top and 1.33 eV below the conduction-band bottom. It takes more than one electron at once, but there the charge 0 lies 0.05 eV higher, so near that a negative U isn't shown. (−1/−4) lies 8.36 eV above the valence-band top and 1.09 eV below the conduction-band bottom. It takes more than one electron at once (negative U), and there the charge −2 lies 0.19 eV higher and −3 lies 0.84 eV higher.", "Counting from the valence-band top, the study from r²SCAN's energies, in the same gap, has (+3/+1) at 6.37 eV; (+1/0) at 8.03 eV; (0/−1) at 8.07 eV; (−1/−4) at 8.14 eV; (−4/−5) at 9.43 eV.", "At a charge of +3, it has 6 F at 1.80 Å, and 2 F atoms have moved 1.1 Å towards it. At a charge of +1, it has 4 F at 1.94 Å. At a charge of −1, it has 3 F at 1.99 to 2.34 Å, and 2 F atoms have moved 1.6 to 1.9 Å off their sites. At a charge of −4, with one unpaired electron and 54% of the atoms' spin on one Al and one Ca, it has 5 Ca at 2.55 to 3.05 Å, and 8 F atoms have moved 1.7 to 2.0 Å off their sites.", "The defect's own relaxation in HSE06 gained 0.03 eV at +3, 0.01 eV at +2, 0.02 eV at +1, 0.02 eV at 0, 0.03 eV at −1, 0.01 eV at −2, 0.02 eV at −3, 0.02 eV at −4 and 0.02 eV at −5.", "At a charge of −1 the defect can capture a hole from the valence-band top, which frees 8.07 eV. Its luminescence isn't settled, since its levels aren't, so these numbers are only for information. The atoms then move, by 8.8 amu^½ Å in mass-weighted distance, and give 1.72 eV to phonons, so the emission peaks at 6.35 eV. Of that relaxation, 0.65 eV is the correction for the cell's size, mostly for the ions' polarisation beyond it. The motion and its forces are only those within the cell. By the forces that set off that motion, the phonons' mean energy is 33 meV, and so the Huang–Rhys factor is 53. That makes the band 0.56 eV wide at half its height in the cold, and 0.75 eV at 300 K. The two states' parabolas cross 5.9 eV up, which is the classical barrier to capture without light. Any error in HSE06's gap passes into these energies. This capture is at the level (0/−1), 8.07 eV above the valence-band top and 1.37 eV below the conduction-band bottom. That isn't among the levels above, since the state at a charge of 0 misses being stable by 0.05 eV where it comes nearest. In that state, with one unpaired electron and 54% of the atoms' spin on one Al and one Ca, it has 2 F at 1.88 Å, and one F atom has moved 1.7 Å away from it.", "At a charge of −2 and −5 at least one starting structure didn't settle, or moved atoms too far out for this cell, and is left out.", "These further numbers aren't settled. Another state at a charge of −2 isn't counted, since a rearrangement reached the far half of the cell before the hybrid's own relaxation. If it is counted, then by HSE06's own states, at +3, +2, +1, 0, −1, −2, −3, −4 and −5, (−1/−2) lies 1.26 eV below the conduction-band bottom, and (−2/−4) lies 1.00 eV below the conduction-band bottom."], "on DD-RSH-CAM": ["The defect's levels aren't settled, since at a charge of −2 a rearrangement reached the far half of the cell. Started from the same rearrangement, the perfect supercell gains nothing that matters in PBEsol, so the rearrangement is the defect's own, and reaches too far for this cell. The study goes on without counting those runs of the defect, so none of the numbers below is settled.", "Our DFT code then relaxed the perfect cell and eleven of the defect's structures in DD-RSH-CAM, on the same lattice. The perfect cell's atoms hardly moved. The valence-band top is the perfect cell's highest level, moved by DD-RSH-CAM's step from its k-point to the true top, and the gap of 13.3 eV is DD-RSH-CAM's by our DFT code. DD-RSH-CAM's share of exact exchange falls from 100% at short range to 46% at long range, which is the inverse of the crystal's electronic permittivity, and is half way between at 0.3 Å.", "At each structure's end our DFT code searched for a lower electronic state, with the net spin free. The atoms were held in that search, so it can miss a state that is lower only once they have moved. For the states that count it found none more than 0.03 eV lower.", "At a charge of −1 the defect was also relaxed from the structure and spin that it has in HSE06, which gave no clearly lower state that it holds tightly.", "As the Fermi level rises through the gap, the defect's charge goes from +3 to +1, then 0, then −1, then −4, then −5. (+3/+1) lies 9.71 eV above the valence-band top and 3.63 eV below the conduction-band bottom. It takes more than one electron at once (negative U), and there the charge +2 lies 0.96 eV higher. (+1/0) lies 10.94 eV above the valence-band top and 2.40 eV below the conduction-band bottom. (0/−1) lies 10.95 eV above the valence-band top and 2.40 eV below the conduction-band bottom. (−1/−4) lies 11.23 eV above the valence-band top and 2.11 eV below the conduction-band bottom. It takes more than one electron at once (negative U), and there the charge −2 lies 0.20 eV higher and −3 lies 0.87 eV higher. (−4/−5) lies 12.61 eV above the valence-band top and 0.73 eV below the conduction-band bottom.", "Counting from the valence-band top, the study from r²SCAN's energies, in HSE06's gap of 9.4 eV, has (+3/+1) at 6.37 eV; (+1/0) at 8.03 eV; (0/−1) at 8.07 eV; (−1/−4) at 8.14 eV; (−4/−5) at 9.43 eV. That puts (+3/+1) 3.07 eV, (+1/0) 1.42 eV, (0/−1) 1.38 eV, (−1/−4) 1.30 eV and (−4/−5) 0.01 eV below HSE06's conduction-band bottom.", "At a charge of +3, it has 6 F at 1.77 Å, and 2 F atoms have moved 1.1 Å towards it. At a charge of +1, it has 4 F at 1.89 Å. At a charge of 0, with one unpaired electron and 40% of the atoms' spin on one Al, it has 2 F at 1.83 Å, and one F atom has moved 1.7 Å away from it. At a charge of −1, it has 2 F at 1.90 to 1.94 Å, and 2 F atoms have moved 1.7 to 1.9 Å off their sites. At a charge of −4, with one unpaired electron and 55% of the atoms' spin on one Al and one Ca, it has 5 Ca at 2.56 to 3.07 Å, and 8 F atoms have moved 1.7 to 2.1 Å off their sites.", "The defect's own relaxation in DD-RSH-CAM gained 0.11 eV at +3, 0.09 eV at +2, 0.07 eV at +1, 0.07 eV at 0, 0.11 eV at −1, 0.05 eV at −2, 0.08 eV at −3, 0.09 eV at −4 and 0.10 eV at −5.", "At a charge of 0 the defect can capture a hole from the valence-band top, which frees 10.94 eV. Its luminescence isn't settled, since its levels aren't, so these numbers are only for information. The atoms then rearrange, by 11.0 amu^½ Å in mass-weighted distance, and give 2.69 eV to phonons, so the emission peaks at 8.26 eV. Of that relaxation, 0.74 eV is the correction for the cell's size, mostly for the ions' polarisation beyond it. The motion and its forces are only those within the cell. An atom moves by 1.5 Å or more, even to the nearest copy of the final structure. By the forces that set off that motion, the phonons' mean energy is 32 meV, and so the Huang–Rhys factor is 83. That makes the band 0.69 eV wide at half its height in the cold, and 0.93 eV at 300 K. The two states' parabolas cross 6.3 eV up, which is the classical barrier to capture without light. Any error in DD-RSH-CAM's gap passes into these energies.", "At a charge of −2 and −5 at least one starting structure didn't settle, or moved atoms too far out for this cell, and is left out. At a charge of −5 the correction for the cell's size is 6.2 eV. It takes the charge as a point, and hasn't been tested here at so high a charge, so what rests on that state is less sure than usual.", "These further numbers aren't settled. Another state at a charge of −2 isn't counted, since a rearrangement reached the far half of the cell before the hybrid's own relaxation. If it is counted, then by DD-RSH-CAM's own states, at +3, +2, +1, 0, −1, −2, −3, −4 and −5, (−1/−2) lies 2.39 eV below the conduction-band bottom, and (−2/−4) lies 1.98 eV below the conduction-band bottom."]}, "run_times": ["HSE06 single point, with a search for lower states, in our DFT code, 2 runs (60 to 61 atoms): 194 to 428 s each on 8 vCPUs (AMD EPYC, Intel Xeon).", "HSE06 relaxation, with a search for lower states, in our DFT code, 12 runs (60 to 61 atoms): 82 to 1,761 s each on 8 vCPUs (AMD EPYC, Intel Xeon).", "HSE06 band edges of the host in our DFT code (3 atoms): 7 s on 16 vCPUs (AMD EPYC).", "DD-RSH-CAM single point, with a search for lower states, in our DFT code, 2 runs (60 to 61 atoms): 194 to 270 s each on 8 vCPUs (AMD EPYC, Intel Xeon).", "DD-RSH-CAM relaxation, with a search for lower states, in our DFT code, 14 runs (60 to 61 atoms): 139 to 3,006 s each on 8 vCPUs (AMD EPYC, Intel Xeon).", "DD-RSH-CAM band edges of the host in our DFT code (3 atoms): 8 s on 16 vCPUs (AMD EPYC)."]}